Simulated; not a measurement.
{"formula": "Ge2SiS4", "space_group": "P2_1/c", "property": "point defect", "of": {"defect": "F on S's site", "site": ["S", "4e", 0.2487, 0.5411, 0.4064]}, "method": {"name": "r²SCAN+rVV10 supercell at one k-point, searched from several starting structures in PBEsol, corrected for its size, and set against HSE06's band edges", "program": "VASP 6.6.1, with our DFT code for the band edges and the permittivity, and pydefect 0.10.1 for the correction"}, "notes": ["Charges from +1 to −1 were calculated, in a supercell of 56 atoms whose images lie 10.9 Å apart. There, at one mean-value k-point, away from Γ, VASP relaxed 13 defect structures with PBEsol, and then, with r²SCAN+rVV10, the best at each charge that the defect held. A relaxation stops, often at its first step in the second functional, once it is predicted to gain under 4 meV more in the first or 8 meV in the second, and that gain is counted. One that runs out of steps may have up to 50 meV left. The size correction (after Kumagai and Oba) uses a static permittivity of 11.1 to 12.5 by axis. Of three sites it is on the one that is lowest at a charge of +1, by 0.14 and 0.30 eV in PBEsol. Its other charges were started only there, and on another site its levels may differ. Of the four sites that S has, only three were calculated.", "The remaining notes are on the crystal's structure and ground state.", "The gap in r²SCAN+rVV10 is typically 20 to 30% too narrow, by our tests."], "caution": "Some of these results are doubtful; see the notes after them.", "structure": {"cell": {"a": 8.015, "b": 8.38, "c": 10.923, "beta": 117.37}, "sites": [["Ge", "4e", 0.0347, 0.1679, 0.2803], ["Ge", "4e", 0.4754, 0.747, 0.9026], ["Si", "4e", 0.1997, 0.7179, 0.5298], ["S", "4e", 0.0659, 0.1902, 0.6043], ["S", "4e", 0.1939, 0.6237, 0.7101], ["S", "4e", 0.2487, 0.5411, 0.4064], ["S", "4e", 0.4319, 0.6296, 0.0857]], "relaxed_in": "r²SCAN+rVV10", "starting_structure": "a guess, made by putting other elements into another crystal's structure, and relaxing or resizing it with learned potentials"}, "values": {"host_band_gap_eV": 3.04, "stable_charges": [1, -1], "further_charges_may_be_stable": true, "transition_levels": [{"charges": "+1/-1", "above_valence_band_eV": 2.0, "below_conduction_band_eV": 1.04}], "formation_energy_with_fermi_level_at_valence_band_top_eV": {"+1": -0.65, "0": 1.35, "-1": 3.35}, "formation_energy_with_fermi_level_in_mid_gap_eV": 0.88, "growth_for_these_energies": {"favours_the_defect": "most", "chemical_potentials_from_elements_at_0_K_eV": {"F": -3.98, "S": -0.6}, "in_equilibrium_with": ["the phases into which the crystal would decompose, in its place", "elemental Ge", "solid GeSiS₄ from Alexandria", "solid SiF₄ from the Materials Project"]}, "capture_of_a_carrier": {"charge_before": -1, "captures": "hole", "zero_phonon_line_eV": 2.0, "relaxation_energy_eV": 0.8, "mean_phonon_energy_meV": null, "huang_rhys_factor": null, "classical_barrier_to_nonradiative_capture_eV": null, "emission_peak_if_radiative_eV": 1.19, "emission_width_at_300_K_eV": 0.49}}, "ground_state": {"method": "r²SCAN+rVV10", "program": "our DFT code", "energy_above_hull_meV_per_atom": 56, "magnetic_order": "none"}, "notes_on_the_results": {"notes": ["Aligned by the mean electrostatic potential, HSE06's valence-band top lies 0.28 eV below r²SCAN+rVV10's, and its conduction-band bottom 0.27 eV above r²SCAN+rVV10's, whose gap is 2.49 eV with the supercell's settings. Unless it is said below, a deep level stays put while those edges move, so its depth changes by that edge's shift.", "The level (+1/−1) takes more than one electron at once, but there the charge 0 lies 0.00 eV higher, so near that a negative U isn't shown.", "At a charge of +1, it has 1 Si at 1.62 Å, where S had 1 Si at 2.16 Å and 2 Ge at 2.49 to 2.56 Å (of which 2 Ge are now 3.39 Å away), and lies 0.4 Å off the site, and 2 Ge atoms have moved 0.9 Å away from the defect's site. At a charge of −1, it has 1 Si at 1.64 Å, where S had 1 Si at 2.16 Å and 2 Ge at 2.49 to 2.56 Å (of which 2 Ge are now 3.01 to 3.11 Å away), and lies 1.2 Å off the site, and one Ge atom has moved 0.8 Å towards the defect's site.", "These energies put the crystal 56 meV per atom above its competing phases of other formulas, so it is taken as level with them, which narrows the chemical potentials' range or fixes them.", "At a charge of −1 the defect can capture a hole from the valence-band top, which frees 2.00 eV. The atoms then rearrange, by 22.0 amu^½ Å in mass-weighted distance, and give 0.80 eV to phonons, so the emission peaks at 1.19 eV. Of that relaxation, 0.15 eV is the correction for the cell's size, mostly for the ions' polarisation beyond it. The motion and its forces are only those within the cell. An atom moves by 1.5 Å or more, so that distance is too long if a like site lies nearer. By the forces that set off that motion, the phonons' mean energy is 21 meV, and so the Huang–Rhys factor is 38. That makes the band 0.31 eV wide at half its height in the cold, and 0.49 eV at 300 K. The two states' parabolas cross 0.44 eV up, which is the classical barrier to capture without light. Any error in HSE06's gap passes into these energies. This capture is at the level (0/−1), 2.00 eV above the valence-band top and 1.05 eV below the conduction-band bottom. That isn't among the levels above, since the state at a charge of 0 misses being stable by 0.00 eV where it comes nearest. In that state, with one unpaired electron and 68% of the atoms' spin on two Ge, it has 1 Si at 1.61 Å, where S had 1 Si at 2.16 Å and 2 Ge at 2.49 to 2.56 Å (of which 2 Ge are now 3.41 to 3.44 Å away), and lies 0.5 Å off the site, and 2 Ge atoms have moved 0.9 to 1.2 Å away from the defect's site. One pair of parabolas doesn't describe so long a move, so the phonons' energy, the Huang–Rhys factor and the barrier can't be trusted. In our tests in GaN, this method's emission peaks were 0.15 to 0.9 eV too low.", "F₂ is taken as no richer than at 1000 K and 1 bar, and all else is at 0 K. With the Fermi level less than 0.65 eV above the valence-band top its energy is below zero, so it would form until it had pushed the Fermi level back. No growth is in equilibrium with so unstable a crystal. Its own atoms' chemical potentials are on average 0.06 eV higher than those that are used, and one element's may be many times that, which would shift the formation energies, but not the levels.", "Only the nearest neighbours are listed, so longer bonds may be left out. HSE06 often makes so wide a gap too narrow, by a few tenths of an eV or, in the widest, by over 2 eV, so levels may lie further from one edge or both than is given, and one just inside the true gap may be missed. The edges' error also passes into the formation energies of charged states, and of those with a shallow or localised carrier."], "on_the_method": {"known_error": "Twenty donors' levels were 0.15 eV from measured ones on average, but the seven deeper than 0.1 eV were 0.4 off and the worst 1.4; formation energies were 0.5 eV off for Schottky and Frenkel pairs, nearly all in halides, and a like calculation of neutral oxygen vacancies was 0.8 eV off."}}, "run_times": {"this_property": ["Our DFT code, r²SCAN single point (28 atoms, 16 k-points): 12 s on 4 vCPUs (AMD EPYC).", "Our DFT code, r²SCAN single point (28 atoms, 60 k-points): 12 s on 16 vCPUs (AMD EPYC).", "Our DFT code, r²SCAN single point with band energies, 3 runs (28 atoms, 16 k-points): from 14 s (bands at 34 k-points) to 20 s (bands at 50 k-points) on 16 vCPUs (AMD EPYC), summing to 51 s.", "Our DFT code, HSE06 single point with band energies (28 atoms, 20 k-points, bands at 3 k-points): 3.9 min on 32 vCPUs (AMD EPYC).", "Our DFT code, r²SCAN single point with band energies (28 atoms, 30 k-points, bands at 4 k-points): 8 s on 16 vCPUs (AMD EPYC).", "Our DFT code, r²SCAN DFPT Γ-point phonons, permittivity and Born charges with their ground state (28 atoms, 24 k-points, further k-points of its own for the field's response): 1.9 min on 16 vCPUs (AMD EPYC).", "pydefect, finite-size charge corrections, 19 runs: 2 s each on 4 vCPUs (AMD EPYC), summing to 38 s.", "Its runs, timed or not, include those on the perfect crystal, and any on an element, but not those behind its hull of competing phases."]}}